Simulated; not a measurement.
{"film": "amorphous In–Ga–Zn oxide (In:Ga:Zn = 4:2:3)", "defect": "an oxygen vacancy", "method": "Plane-wave PAW DFT in VASP 6.6.1, with the potentials In_d, Ga_d_GW, Zn, O and H, at 450 eV, in a periodic amorphous cell of about 72 metal atoms, made self-consistent at the one k-point (¼, ¼, ¼). Each run begins with a rough one in PBEsol, which in a charged cell gives a BRMIX warning, as it starts from neutral atoms. Every run is a single point at a structure that r²SCAN relaxed in our DFT code, in a cell that a learned potential had quenched. A defect's structure is a minimum from a search about one site. It needn't be the lowest there, nor its charge the stable one. The cell has one defect for about 100 O, and a uniform background cancels any charge. Its O are matched to the perfect film's by the least movement, which also names any vacant site, and a distance from the defect is from the nearest of that site and its H. r²SCAN and LAK are meta-GGAs, and HSE06 is a screened hybrid. A hyperfine coupling, as ESR or ENDOR sees it, is between the cell's one unpaired electron and a nucleus, with the atoms at rest, scalar relativity and no spin–orbit coupling. It has an isotropic (Fermi contact) part and a dipolar one, and its principal values include both. The core's polarisation is included for O, and left out for the metals. The nuclear g-factors are 5.586 for ¹H, −0.758 for ¹⁷O, 1.231 for ¹¹⁵In, 1.344 for ⁶⁹Ga and 0.350 for ⁶⁷Zn, from PySCF's table. An atom's spin is that within its own sphere, so the atoms' spins add up to less than one, and H's small sphere holds only about 37% of a neutral H atom's. The spread is the share of the atoms over which the spin lies, by the participation ratio of their spins' sizes. The pattern's standard deviation is that in field of all the ESR lines together, resolved splittings included, from the couplings of all the cell's In, Ga and H, taken as those isotopes, over all directions, at a g of 2 and in a much greater field. It isn't one line's width, and where one nucleus gives most of it, ESR may see separate lines. In, Ga and Zn count as bonded to O within 2.65, 2.35 and 2.5 Å, and to H within 2.45, 2.2 and 2.25, and H to O within 1.3.", "film's_making": "The film is modelled by 6 cubic, periodic and stoichiometric cells of 168 atoms, with no surface and no hydrogen of their own. A learned potential cooled each from a melt, at 10 K/ps from 1,900 to 700 K, at no pressure. 2 more of this film's cells were dropped for beginning to crystallise. r²SCAN relaxed the cells to zero pressure, though a cube keeps a shear stress of about 1 GPa, and aged them: it put a vacancy (neutral, and +2) or a proton at each O, or a hydride beside each metal atom, relaxed, undid that and relaxed again, and kept any form that was over 0.04 eV lower with no O–O or metal–metal bond. A wider search can still find lower ones. A sputtered or ALD film isn't made so, and its structure may differ.", "known_errors": "Such a form is almost never the stable one, and many sites have none. Of about 2,100, 99% lay over the mean of the two neighbouring charges in HSE06, and a neutral H atom by 1.7 to 3.2 eV. In eight small radicals in r²SCAN, each element's largest principal values were on average within 3% of those of PySCF with all electrons. In another, whose spin lies in a p orbital of O, r²SCAN's isotropic part there was 50% too large, and HSE06's 4%. At a Zn with spin in its d shell, the core's term that is left out can exceed the isotropic coupling. In six defects' cells in r²SCAN, four k-points moved the largest isotropic coupling by at most 3%, though in three the gap closed, so a larger cell, which wasn't tried, might not hold the electron so. LAK's and HSE06's values are at r²SCAN's structure, and would differ at their own. No second code has repeated a film.", "lab_check": "Against the largest principal values at ten nuclei, of interstitial Zn in ZnSe, H in CaF₂, muonium in MgO and the radicals ZnH, GaO and InO, HSE06's median miss was 5%, with eight within 30%, which passes our bars of 15% and three quarters. r²SCAN's was 5%, and LAK's 6%. But the only Ga and In among them, in GaO and InO, were 46 and 68% too small in HSE06, 30 and 44% in r²SCAN, and 10 and 12% in LAK. We found no measured coupling of a vacancy, or in a film.", "series": "Hyperfine couplings: oxygen vacancies in amorphous In–Ga–Zn oxide (In:Ga:Zn = 4:2:3)", "cell": {"name": "cell 3, site 123", "atoms_with_no_defect": "In32 Ga16 Zn24 O96", "side_Å": 13.0, "film's_density_g/cm³": 6.04}, "charge": "+1", "metals_about_the_vacant_site_in_the_perfect_film": "In2Zn2", "atoms_within_4_Å_of_the_defect_or_described_below,_by_their_numbers_in_this_cell,_xyz_in_Å": "the vacant site: 0.00 0.00 0.00; In 1: 0.74 1.90 -0.08; Zn 63: 1.73 -1.12 0.65; O 101: 2.08 0.68 0.93; O 86: -1.42 2.01 0.26; O 128: 0.19 1.43 -2.08; Zn 49: -2.55 0.37 0.22; O 118: -2.28 -0.92 -1.38; O 74: 2.36 -1.28 -1.23; O 109: 0.14 -2.87 -0.94; In 22: -1.15 -0.03 -2.99; O 72: 0.17 0.09 3.41; O 90: -2.81 -0.27 2.00; O 104: 1.49 -2.70 1.59; In 27: 2.29 0.50 -2.56; Zn 56: -1.71 -2.86 -1.30; O 149: 2.85 2.05 -1.17; O 127: 0.72 -0.82 -3.55; Zn 71: -2.28 -2.06 2.12; O 82: 0.55 3.48 1.22; In 29: 1.20 -2.68 -2.65; In 8: -4.26 1.44 -3.36; In 18: -0.47 3.01 -3.48; In 7: -2.55 2.01 -6.16; O 116: -0.84 1.30 -4.81", "about_this_form": ["In r²SCAN this form's highest filled level lies over the conduction edge or within 0.6 eV of it, so in a larger cell the band may take its electrons."], "electrons": "one more than O²⁻, OH⁻, H⁻ and H₂ need", "spin's_spread": {"r²SCAN": 0.086, "LAK": 0.07, "HSE06": 0.059}, "atom_with_the_most_spin_in_its_sphere": {"r²SCAN": "In 22", "LAK": "In 22", "HSE06": "In 22"}, "nuclei,_which_are_any_H_and_the_atoms_with_the_most_spin_or_contact_density": [{"nucleus": "¹¹⁵In of atom 22", "neighbours": "O at 2.11, 2.16, 2.18 and 2.28 Å; nearest metal In at 3.16 Å", "from_the_defect_Å": 3.2, "in_the_perfect_film": "O at 2.04, 2.09, 2.14, 2.19 and 2.20 Å; nearest metal In at 3.21 Å", "moved_from_there_Å": 1.16, "spin_in_s,_p_and_d": {"r²SCAN": "0.114 0.033 0.003", "LAK": "0.130 0.041 0.000", "HSE06": "0.142 0.034 0.006"}, "isotropic_coupling_MHz": {"r²SCAN": 3645, "LAK": 3958, "HSE06": 4141}, "principal_values_MHz": {"r²SCAN": [3608, 3617, 3711], "LAK": [3908, 3924, 4042], "HSE06": [4098, 4110, 4217]}}, {"nucleus": "¹⁷O of atom 118", "neighbours_(and_how_many_O_each_metal_has)": "Zn at 2.02 Å (4 O), Zn at 2.07 Å (4 O), In at 2.16 Å (4 O), In at 2.19 Å (5 O)", "from_the_defect_Å": 2.82, "in_the_perfect_film": "Zn at 1.89 Å (4 O), In at 2.04 Å (5 O), In at 2.05 Å (5 O)", "moved_from_there_Å": 0.42, "spin_in_s,_p_and_d": {"r²SCAN": "0.011 0.056 0.000", "LAK": "0.011 0.064 0.000", "HSE06": "0.013 0.061 0.000"}, "isotropic_coupling_MHz": {"r²SCAN": -101, "LAK": -105, "HSE06": -116}, "principal_values_MHz": {"r²SCAN": [-90, -90, -122], "LAK": [-94, -94, -128], "HSE06": [-103, -104, -141]}}, {"nucleus": "¹⁷O of atom 116", "neighbours_(and_how_many_O_each_metal_has)": "In at 2.18 Å (5 O), In at 2.20 Å (6 O), In at 2.28 Å (4 O), In at 2.30 Å (6 O)", "from_the_defect_Å": 5.05, "in_the_perfect_film": "In at 2.03 Å (4 O), In at 2.08 Å (6 O), In at 2.11 Å (5 O)", "moved_from_there_Å": 0.33, "spin_in_s,_p_and_d": {"r²SCAN": "0.009 0.037 0.000", "LAK": "0.009 0.044 0.000", "HSE06": "0.011 0.040 0.000"}, "isotropic_coupling_MHz": {"r²SCAN": -86, "LAK": -90, "HSE06": -102}, "principal_values_MHz": {"r²SCAN": [-79, -79, -102], "LAK": [-82, -82, -106], "HSE06": [-92, -93, -119]}}, {"nucleus": "¹¹⁵In of atom 8", "neighbours": "O at 2.08, 2.13, 2.15, 2.24 and 2.26 Å; nearest metal Zn at 3.05 Å", "from_the_defect_Å": 5.62, "in_the_perfect_film": "O at 2.07, 2.13, 2.14, 2.17 and 2.17 Å; nearest metal Zn at 3.09 Å", "moved_from_there_Å": 0.21, "spin_in_s,_p_and_d": {"r²SCAN": "0.012 0.006 0.003", "LAK": "0.011 0.006 0.004", "HSE06": "0.015 0.008 0.004"}, "isotropic_coupling_MHz": {"r²SCAN": 377, "LAK": 320, "HSE06": 413}, "principal_values_MHz": {"r²SCAN": [366, 368, 396], "LAK": [307, 309, 343], "HSE06": [401, 402, 437]}}, {"nucleus": "¹¹⁵In of atom 18", "neighbours": "O at 2.10, 2.20, 2.21, 2.27, 2.31 and 2.54 Å; nearest metal Ga at 3.05 Å", "from_the_defect_Å": 4.62, "in_the_perfect_film": "O at 2.08, 2.09, 2.23, 2.34, 2.36 and 2.39 Å; nearest metal In at 3.16 Å", "moved_from_there_Å": 0.5, "spin_in_s,_p_and_d": {"r²SCAN": "0.010 0.000 0.000", "LAK": "0.009 -0.001 -0.001", "HSE06": "0.011 0.000 0.000"}, "isotropic_coupling_MHz": {"r²SCAN": 317, "LAK": 254, "HSE06": 319}, "principal_values_MHz": {"r²SCAN": [316, 317, 319], "LAK": [253, 253, 255], "HSE06": [317, 318, 321]}}, {"nucleus": "¹¹⁵In of atom 7", "neighbours": "O at 2.12, 2.16, 2.19, 2.20, 2.30 and 2.60 Å; nearest metal In at 3.33 Å", "from_the_defect_Å": 6.97, "in_the_perfect_film": "O at 2.08, 2.11, 2.14, 2.14 and 2.24 Å; nearest metal In at 3.19 Å", "moved_from_there_Å": 0.16, "spin_in_s,_p_and_d": {"r²SCAN": "0.006 0.001 0.000", "LAK": "0.005 0.001 0.000", "HSE06": "0.007 0.001 0.000"}, "isotropic_coupling_MHz": {"r²SCAN": 189, "LAK": 147, "HSE06": 189}, "principal_values_MHz": {"r²SCAN": [188, 188, 192], "LAK": [145, 146, 150], "HSE06": [187, 188, 193]}}], "ESR_pattern's_standard_deviation_mT": {"whole": {"r²SCAN": 379.9, "LAK": 409.7, "HSE06": 430.1}, "without_the_nucleus_that_adds_most": {"r²SCAN": 66.5, "LAK": 53.6, "HSE06": 66.3}}, "run_times": ["r²SCAN single point with spin, and hyperfine couplings, in VASP (167 atoms): 2,102 s on 16 vCPUs (AMD EPYC).", "LAK single point with spin, and hyperfine couplings, in VASP (167 atoms): 2,505 s on 16 vCPUs (Intel Xeon).", "HSE06 single point with spin, and hyperfine couplings, in VASP (167 atoms): 3,290 s on 32 vCPUs (AMD EPYC)."]}